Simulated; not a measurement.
{"formula": "Rb3MnO4", "space_group": "C2", "property": "effective masses", "method": {"name": "r²SCAN+U without spin–orbit coupling or phonons, as the bare bands' conductivity masses, averaged over each edge's carriers at 300 K", "program": "The DFT code and BoltzTraP2 26.3.1"}, "notes": ["A carrier's mass is the harmonic mean over directions.", "The distance to the next band is the least at one k-point, among the states within 0.1 eV of the edge.", "A density-of-states mass is that of one band with both spins which would hold as many carriers.", "The moments are held in their order, which a real crystal may have lost at 300 K. Another order, even of nearly the same energy, can halve or double a heavy mass.", "These masses can depend strongly on the U, and with the same U two codes differed by a quarter in one of our tests. Real carriers in such a crystal may hop as small polarons, which are left out.", "Coordinates of k are in the reciprocal axes of the conventional cell.", "The remaining notes are on the crystal's structure and ground state.", "In our tests on oxides, the gap in r²SCAN with a U missed measured ones by 0.5 eV on average, and was about as often too wide as too narrow.", "r²SCAN+U can choose the wrong magnetic order, or give one to a crystal that really has none."], "caution": "Some of these results are doubtful; see the notes after them.", "values": {"electron_mass_mₑ": 7.3, "electron_masses_by_direction_mₑ": {"at 6° from the normal to the bc plane": 6.1, "along b": 6.8, "at 6° from c": 9.8}, "electron_density_of_states_mass_mₑ": 4.4, "effective_density_of_conduction_states_at_300_K_per_cm3": 2.3e+20, "conduction_bottom_at": "zone-boundary point k = (1, 0, −0.5)", "distance_to_the_next_conduction_band_of_its_spin_eV": 0.11, "distance_to_the_conduction_bottom_of_the_other_spin_eV": 0.46, "hole_mass_mₑ": 11, "hole_masses_by_direction_mₑ": {"normal to the ab plane": 5.9, "along a": 16, "along b": 22}, "hole_density_of_states_mass_mₑ": 8.7, "effective_density_of_valence_states_at_300_K_per_cm3": 6.4e+20, "valence_top_at": "zone-boundary point k = (0, 0, 0.5)", "distance_to_the_next_valence_band_of_its_spin_eV": 0.03, "distance_to_the_valence_top_of_the_other_spin_eV": 1.17}, "structure": {"cell": {"a": 10.217, "b": 6.441, "c": 6.243, "beta": 125.93}, "sites": [["Rb", "2a", 0, 0, 0], ["Rb", "4c", 0.2407, 0.5032, 0.2496], ["Mn", "2b", 0, 0.4558, 0.5], ["O", "4c", 0.0319, 0.3008, 0.7462], ["O", "4c", 0.1657, 0.6032, 0.6125]], "relaxed_in": "r²SCAN+U (U = 1.7 eV on Mn)", "starting_structure": "a calculated one from the Open Quantum Materials Database"}, "ground_state": {"method": "r²SCAN+U", "program": "dft", "energy_above_hull_meV_per_atom": 56, "magnetic_order": "ferromagnetic", "kind_of_order_is_decided_in_this_method": false}, "notes_on_the_results": {"notes": ["HSE06 puts the valence top at zone-boundary point k = (1, 0, 0), so the holes' masses may differ from these.", "The remaining notes are on the crystal's structure and ground state.", "The crystal lies 56 meV per atom above another structure of this formula, one built by analogy with a form of Rb₃CrO₄, in space group Pnma.", "The magnetic order is undecided, since the lowest states are too close to rank with confidence.", "The gap depends on the order: in r²SCAN+U and on the same k-points, another state, with opposed spins and no net moment, has a gap that is 0.12 eV wider."], "on_the_method": {"known_error": "We have no test on magnets or on bands as narrow as its electrons' and holes', whose masses depend strongly on the functional and the U, and whose real carriers often hop as small polarons."}}, "run_times": {"this_property": ["r²SCAN+U single point with band energies, 5 runs (8 atoms, 6×6×6 k-mesh, spin-polarised): from 9 s (bands at 13 k-points) to 49 s (bands at 288 k-points) on 16 vCPUs, summing to 1.9 min.", "BoltzTraP2, band interpolation and Boltzmann transport (8 atoms, 6 bands, 356 irreducible k-points): 7 s on 4 vCPUs (Intel Xeon).", "Together these used 31 vCPU-minutes."]}}